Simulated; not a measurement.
{"formula": "Ba2Se3S", "space_group": "P1", "property": "Seebeck coefficient against doping and temperature", "of": {"carriers": "holes"}, "method": {"name": "Boltzmann equation at a constant relaxation time, on HSE06's bands with spin–orbit coupling, as our own script fitted them to its levels and r²SCAN's", "program": "The DFT code and BoltzTraP2 26.3.1", "known_error": "In our only tests with gaps over 1 eV in r²SCAN, on three oxides and TiCoSb, whose gaps reach 2.2 eV, it fell short of all 14 measured coefficients, typically by a third. Our checks add no k-points between the lines that a note describes, so a value can occasionally be off by several times what they show, above all where many bands cross near an edge, as in a supercell."}, "notes": ["Each mass is that of one parabolic band with as many holes and the same conductivity or Seebeck coefficient.", "While one sign of carrier conducts, the coefficient depends on how the relaxation time changes with energy, and not on its length. The second set of values has scattering in proportion to the density of states, which in doped crystals missed measurements by more, nearly always falling short, and sometimes had the wrong sign.", "The highest power factor is sought among the dopings of 10¹⁷ to 10²¹ per cm³ that give the coefficient the carriers' own sign, and leave the Fermi level within 0.5 eV of the gap.", "Doping only moves the Fermi level in the static crystal's bands, which is crude at 10²¹ per cm³. Phonon drag and polarons are left out, and whether the crystal can be so doped or so heated isn't calculated.", "The remaining notes are on the crystal's structure and ground state.", "The gap in r²SCAN+rVV10 is typically 20 to 30% too narrow, by our tests."], "caution": "Some of these results are doubtful; see the notes after them.", "structure": {"cell": {"a": 4.877, "b": 5.402, "c": 8.501, "alpha": 85.95, "beta": 73.9, "gamma": 63.67}, "sites": [["Ba", "1a", 0, 0, 0], ["Ba", "1a", 0.2397, 0.4988, 0.4918], ["Se", "1a", 0.6194, 0.0321, 0.7171], ["Se", "1a", 0.6194, 0.4638, 0.7746], ["Se", "1a", 0.839, 0.5493, 0.2227], ["S", "1a", 0.3908, 0.9561, 0.2679]], "relaxed_in": "r²SCAN+rVV10", "starting_structure": "a calculated one from the Open Quantum Materials Database"}, "values": {"net_doping_per_cm3": [1e+18, 1e+19, 1e+20, 1e+21], "seebeck_coefficient_microvolt_per_K": {"300 K": [579, 381, 190, 42], "600 K": [656, 458, 262, 93], "900 K": [707, 510, 313, 138]}, "seebeck_coefficient_with_scattering_by_density_of_states_microvolt_per_K": {"300 K": [540, 344, 162, 18], "600 K": [622, 424, 229, 41], "900 K": [660, 462, 265, 71]}, "seebeck_coefficient_by_axis_microvolt_per_K": {"best conducting": {"300 K": [579, 381, 190, 41], "600 K": [654, 456, 260, 89], "900 K": [703, 506, 309, 132]}, "second": {"300 K": [582, 384, 195, 43], "600 K": [662, 464, 268, 95], "900 K": [712, 514, 318, 139]}, "third": {"300 K": [560, 361, 162, 54], "600 K": [642, 444, 252, 162], "900 K": [741, 544, 352, 211]}}, "conductivity_over_relaxation_time_1e18_per_ohm_m_s": {"300 K": [0.021, 0.21, 2.1, 17], "600 K": [0.019, 0.19, 1.9, 15], "900 K": [0.016, 0.16, 1.6, 14]}, "conductivity_over_relaxation_time_by_axis_1e18_per_ohm_m_s": {"best conducting": {"300 K": [0.046, 0.46, 4.5, 36], "600 K": [0.041, 0.41, 4.0, 33], "900 K": [0.035, 0.35, 3.5, 29]}, "second": {"300 K": [0.015, 0.15, 1.4, 13], "600 K": [0.014, 0.14, 1.4, 12], "900 K": [0.012, 0.12, 1.2, 10]}, "third": {"300 K": [0.0029, 0.029, 0.26, 1.2], "600 K": [0.0022, 0.021, 0.2, 1.6], "900 K": [0.002, 0.02, 0.19, 1.9]}}, "undoped_seebeck_coefficient_microvolt_per_K": {"900 K": -790}, "undoped_seebeck_coefficient_with_scattering_by_density_of_states_microvolt_per_K": {"900 K": -854}, "undoped_seebeck_coefficient_by_axis_microvolt_per_K": {"best conducting": {"900 K": -867}, "second": {"900 K": 298}, "third": {"900 K": null}}, "undoped_conductivity_over_relaxation_time_1e18_per_ohm_m_s": {"900 K": 0.00099}, "undoped_conductivity_over_relaxation_time_by_axis_1e18_per_ohm_m_s": {"best conducting": {"900 K": 0.0028}, "second": {"900 K": 0.00017}, "third": {"900 K": null}}, "undoped_carriers_of_each_sign_per_cm3": {"900 K": 8400000000000000.0}, "fermi_level_below_the_valence_band_top_eV": {"300 K": [-0.11, -0.05, 0.02, 0.18], "600 K": [-0.28, -0.16, -0.03, 0.16], "900 K": [-0.47, -0.29, -0.1, 0.13]}, "conductivity_mass_in_electron_masses": {"300 K": [1.3, 1.3, 1.4, 1.7], "600 K": [1.5, 1.5, 1.5, 1.8], "900 K": [1.7, 1.7, 1.7, 2.1]}, "seebeck_mass_in_electron_masses": {"300 K": [1.9, 1.9, 1.9, 1.4], "600 K": [1.8, 1.8, 1.7, 1.7], "900 K": [1.8, 1.8, 1.8, 1.8]}, "highest_power_factor_over_relaxation_time_1e10_W_per_m_K2_s": {"300 K": 7.7, "600 K": 16, "900 K": 26}, "doping_at_that_power_factor_per_cm3": {"300 K": 2e+20, "600 K": 3e+20, "900 K": 8e+20}, "seebeck_coefficient_at_that_power_factor_microvolt_per_K": {"300 K": 158, "600 K": 163, "900 K": 152}, "gap_of_these_bands_eV": 1.67}, "ground_state": {"method": "r²SCAN+rVV10", "program": "dft", "energy_above_hull_meV_per_atom": 24, "magnetic_order": "none"}, "notes_on_the_results": {"notes": ["The bands are r²SCAN's, corrected by a fit to HSE06's own levels at 62 k-points. Near the edges the fit misses a point that is left out of it by about 3 meV, on average.", "The bands have a gap of 1.67 eV, against a gap of 1.08 eV in r²SCAN with spin–orbit coupling.", "Within 0.3 eV of their top, the valence bands have maxima at the zone-boundary point k = (0.5, 0, 0) (one valley), at the zone-boundary point k = (0.5, 0.5, 0.5) (one valley, 0.25 eV lower) and at Γ (one valley, 0.26 eV lower). Here k is in the reciprocal axes of the conventional cell. Valleys with a barrier of under 15 meV between them count as one. Where two bands cross, the interpolation can make the crossing look like a valley.", "The sums count the calculated bands' states within 1.2 eV of the band edges, with BoltzTraP2's limit on the Fermi function's argument (fd._FD_XMAX) set to 60. For the second set, our script finds the mean squared velocity at each energy in bins of 0.005 meV, on up to eight randomly shifted k-meshes.", "BoltzTraP2 interpolated the bands from 1,547 k-points that symmetry leaves distinct, and misses further points near the edges by about 1 meV. The crystal's lattice planes lie up to 8.2 Å apart, so each k-point near a band edge was put on a line of 16 across the zone, at right angles to those planes. As a check, the sums were repeated with lines of half as many, and with a Fourier series that is smoother from one line to the next, each time with other random shifts. That changes the given tables of Seebeck coefficients and conductivities by 3% or less, with a coefficient's size taken as at least 86 μV/K and at most 500. The values along an axis are null wherever it conducts under 2% as well as the best, since the fit's errors of a few meV can exceed the bands' own dispersion along it.", "The undoped values hang on the gap, and the coefficient above all on the assumption that electrons and holes have the same relaxation time. At 900 K they hold only for a perfect crystal, since a real one's defects can outnumber so few carriers. At 300 and 600 K so few carriers cross the gap that they aren't given.", "The values without an axis are for grains of all orientations side by side. In so low a symmetry the axes are the conductivity's principal ones, which are found anew at each doping and temperature. It can conduct under 5% as well along the third as it does at best, so the coefficient there is of little use."]}, "run_times": {"this_property": ["r²SCAN single point, 2 runs (6 atoms): 14 s (60 k-points) and 39 s (224 k-points) on 4 vCPUs (AMD EPYC).", "r²SCAN single point with band energies (6 atoms, 60 k-points, bands at 192 k-points): 17 s on 16 vCPUs (AMD EPYC).", "r²SCAN single point with band energies, 2 runs (6 atoms, 60 k-points): 16 s (bands at 15 k-points) and 19 s (bands at 52 k-points) on 4 vCPUs (AMD EPYC).", "r²SCAN+SOC single point with band energies, 8 runs (6 atoms, 60 k-points): from 7 s (bands at 12 k-points) to 56 s (bands at 150 k-points) on 16 vCPUs, summing to 4.0 min.", "Gaussian-process model of a hybrid's correction to the bands, 3 runs: 4 to 6 s each on 4 vCPUs (AMD EPYC), summing to 14 s.", "HSE06+SOC single point with band energies, 2 runs (6 atoms, 24 k-points, light settings): 2.6 min (bands at 28 k-points) and 3.2 min (bands at 20 k-points) on 16 vCPUs (Intel Xeon).", "r²SCAN+SOC single point with band energies, 5 runs (6 atoms, 60 k-points): from 29 s to 1.7 min (both of those: bands at 180 k-points) on 16 vCPUs (Intel Xeon), summing to 4.2 min.", "BoltzTraP2, band interpolation and Boltzmann transport, 3 runs (6 atoms, 12 bands): from 39 s (1,091 irreducible k-points) to 52 s (1,547 irreducible k-points) on 4 vCPUs (AMD EPYC), summing to 2.3 min.", "BoltzTraP2, band interpolation and search for valleys (6 atoms, 12 bands, 651 irreducible k-points): 13 s on 4 vCPUs (AMD EPYC).", "Together these used 4.1 vCPU-hours."]}}